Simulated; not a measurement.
{"formula": "SrFe3Ge2", "space_group": "P6_3/mmc", "property": "plasma frequency and Fermi velocity", "method": {"name": "r²SCAN", "program": "The DFT code and BoltzTraP2 26.3.1", "known_error": "In our tests on 28 metals, its plasma frequencies missed the measured ones by 13% in the median and were mostly too high, most of all in the magnets Fe and FeSn, at 1.7 and 2.6 times the measured."}, "notes": ["BoltzTraP2 interpolated the bands from 132 irreducible k-points. The sums over the Fermi surface are at 300 K, without spin–orbit coupling. The plasma frequency is Drude's, unscreened. All electrons are taken to have one mean free path λ, which isn't calculated. Correlations that make electrons heavier are left out.", "These are the figures of the magnetic order that is given, and can change much with that order.", "The remaining notes are on the crystal's structure and ground state.", "r²SCAN puts the magnetic metals Cr, Fe and Co too low in energy beside many of their compounds, so one that has been made can seem unstable, most of all where that element is among its competing phases.", "r²SCAN can give a metal moments that are too large, or that the real one lacks, and can choose the wrong order."], "caution": "The crystal's structure or ground state is in some doubt; see the notes after the results.", "values": {"plasma_frequency_eV": 4.24, "rms_fermi_velocity_1e5_m_per_s": 4.79, "resistivity_times_mean_free_path_1e-16_ohm_m2": 14.4, "lowest_plasma_frequency_eV": 1.51, "highest_plasma_frequency_eV": 5.08, "resistivity_times_mean_free_path_along_best_axis_1e-16_ohm_m2": 10.2, "resistivity_times_mean_free_path_along_worst_axis_1e-16_ohm_m2": 78.4}, "structure": {"cell": {"a": 4.072, "c": 14.808}, "sites": [["Sr", "2b", 0, 0, 0.25], ["Fe", "2a", 0, 0, 0], ["Fe", "4f", "1/3", "2/3", 0.0641], ["Ge", "4f", "1/3", "2/3", 0.6007]], "relaxed_in": "r²SCAN", "starting_structure": "a calculated one from the Alexandria database"}, "ground_state": {"method": "r²SCAN", "program": "dft", "energy_above_hull_meV_per_atom": 61, "magnetic_order": "antiferromagnetic", "kind_of_order_is_decided_in_this_method": false}, "notes_on_the_results": {"notes": ["The plasma frequency is 5.08 eV in the ab plane and 1.51 along c, with a root mean square of 4.24. On their own k-mesh, these sums have 0.53 states per eV and atom at the Fermi level.", "The resistivity times λ is 10.2 × 10⁻¹⁶ Ω m² in the ab plane and 78.4 along c, with a harmonic mean of 14.4.", "The remaining notes are on the crystal's structure and ground state.", "The magnetic order is undecided, since the lowest states are too close to rank with confidence."]}, "run_times": {"this_property": ["r²SCAN single point with band energies, 3 runs (12 atoms, 576 k-points, spin-polarised): from 22 s (bands at 69 k-points) to 41 s (bands at 320 k-points) on 16 vCPUs, summing to 98 s.", "BoltzTraP2, band interpolation and Boltzmann transport, 2 runs (12 atoms, 20 bands): 11 s (69 irreducible k-points) and 13 s (132 irreducible k-points) on 4 vCPUs (AMD EPYC).", "Together these used 28 vCPU-minutes."]}}